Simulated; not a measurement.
{"formula": "EuAu2In4", "space_group": "Pnma", "property": "Bader charges", "method": {"name": "r²SCAN, with Bader's analysis of the density", "program": "our DFT code", "known_error": "In our tests on over 100 crystals, our DFT code's and VASP's mean charges of an element differed by 0.01 e in the median, and by about 0.3 e at most, in perchlorates, where our DFT code's match a calculation with all the electrons."}, "notes": ["Sites are numbered by element in the order of the structure's list, and are given only where an element's atoms differ by 0.05 e or more.", "A Bader charge is not an oxidation state: in a salt it's usually smaller, and in an alloy it also counts how the atoms share the space.", "Our own script averages the atoms' charges, and gives any maximum of the density on a bond between two like atoms of a non-metal or metalloid to those atoms.", "Electrons between the atoms, as in an electride, count as an atom's unless the density has a maximum there.", "The values leave out spin–orbit coupling.", "The remaining notes are on the crystal's structure and ground state.", "r²SCAN puts Eu's filled 4f levels too high, which narrows the gap of a compound of divalent Eu or closes it, and its volume can be 5% too small.", "r²SCAN can choose the wrong magnetic order in a metal."], "caution": "The crystal's structure or ground state is in some doubt; see the notes after the results.", "values": {"mean_charges_e": {"Eu": 1.29, "Au": -1.21, "In": 0.28}, "charges_of_unlike_sites_e": {"In1": 0.51, "In2": 0.15, "In3": 0.32, "In4": 0.16}, "mean_basin_volumes_Å3": {"Eu": 20.8, "Au": 26.6, "In": 22.4}}, "structure": {"cell": {"a": 18.598, "b": 4.641, "c": 7.574}, "sites": [["Eu", "4c", 0.1429, 0.25, 0.033], ["Au", "4c", 0.2168, 0.25, 0.5396], ["Au", "4c", 0.4611, 0.25, 0.748], ["In", "4c", 0.0658, 0.25, 0.4827], ["In", "4c", 0.3114, 0.25, 0.2413], ["In", "4c", 0.3141, 0.25, 0.8338], ["In", "4c", 0.4649, 0.25, 0.3628]], "relaxed_in": "r²SCAN", "starting_structure": "a measured one from the Crystallography Open Database"}, "ground_state": {"method": "r²SCAN", "program": "our DFT code", "energy_above_hull_meV_per_atom": 0, "magnetic_order": "antiferromagnetic", "kind_of_order_is_decided_in_this_method": false}, "notes_on_the_results": {"notes": ["The remaining notes are on the crystal's structure and ground state.", "The magnetic order is undecided, since the lowest states are too close to rank with confidence."]}, "run_times": {"this_property": ["Our DFT code, r²SCAN single point with Bader charges (56 atoms, 80 k-points, spin-polarised): 6.6 min on 32 vCPUs (AMD EPYC)."]}}